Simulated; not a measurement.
{"formula": "Am4Zr3TiO14", "space_group": "R-3m", "property": "effective masses", "method": {"name": "r²SCAN without spin–orbit coupling or phonons, as the bare bands' conductivity masses, averaged over each edge's carriers at 300 K", "program": "The DFT code and BoltzTraP2 26.3.1"}, "notes": ["A carrier's mass is the harmonic mean over directions.", "The distance to the next band is the least at one k-point, among the states within 0.1 eV of the edge.", "A density-of-states mass is that of one band with both spins which would hold as many carriers.", "The moments are held in their order, which a real crystal may have lost at 300 K. Another order, even of nearly the same energy, can halve or double a heavy mass.", "In reality an actinide's 5f bands are much changed by spin–orbit coupling and by correlation, which are left out, so the figures for any edge that is made of them are only a rough guide.", "The remaining notes are on the crystal's structure and ground state.", "Nearly all the compounds of Am from which the hull is built are copies of like elements' compounds, so a missing competing phase is likelier than usual.", "A partly filled 5f shell has several states in r²SCAN, and a calculation can end in one that is up to 0.1 eV per atom above the lowest, with another gap and another ranking of the magnetic orders. In our tests against measurement, r²SCAN bound trivalent americium too weakly, by about 0.8 eV for each Am atom, and tetravalent by 0.4. So it can make americium divalent where it really isn't.", "The ground state's moments on americium are the spins alone, without the orbital moments that spin–orbit coupling brings. In trivalent americium, the usual kind, the orbital moment cancels the spin, so americium may really have no moment.", "r²SCAN puts the filled 5f levels of americium too high and the empty ones too low, so the real gap may be much wider than r²SCAN's, as it was by 1.5 to 2 eV in our tests of three dioxides.", "r²SCAN can choose the wrong magnetic order, or give one to a crystal that really has none."], "caution": "Some of these results are doubtful; see the notes after them.", "structure": {"cell": {"a": 7.466, "c": 18.317}, "sites": [["Am", "3a", 0, 0, 0], ["Am", "9d", 0.5, 0, 0.5], ["Zr", "9e", 0.5, 0, 0], ["Ti", "3b", 0, 0, 0.5], ["O", "6c", 0, 0, 0.1255], ["O", "18h", 0.1316, 0.8684, 0.4448], ["O", "18h", 0.141, 0.859, 0.6982]], "relaxed_in": "r²SCAN", "starting_structure": "a guess, made by putting other elements into another crystal's structure, with its cell estimated from like compounds, by learned potentials and a fit to DFT's volumes"}, "values": {"electron_mass_mₑ": 10, "electron_masses_by_direction_mₑ": {"in the ab plane": 11, "along c": 8.9}, "electron_density_of_states_mass_mₑ": 5.1, "effective_density_of_conduction_states_at_300_K_per_cm3": 2.9e+20, "conduction_bottom_at": "Γ", "distance_to_the_next_conduction_band_of_its_spin_eV": 0.02, "distance_to_the_conduction_bottom_of_the_other_spin_eV": 1.05, "hole_mass_mₑ": 5.4, "hole_masses_by_direction_mₑ": {"in the ab plane": 5.2, "along c": 6.0}, "hole_density_of_states_mass_mₑ": 7.6, "effective_density_of_valence_states_at_300_K_per_cm3": 5.3e+20, "valence_top_at": "Γ", "distance_to_the_next_valence_band_of_its_spin_eV": 0.0, "distance_to_the_valence_top_of_the_other_spin_eV": 2.14}, "ground_state": {"method": "r²SCAN", "program": "dft", "energy_above_hull_meV_per_atom": 5, "magnetic_order": "ferromagnetic"}, "notes_on_the_results": {"notes": ["Two bands of one spin meet at the valence top, to within 5 meV.", "The gap of these bands, 0.50 eV, is well under HSE06's, 2.95, so their edges may be other states than the real ones, or have other shapes."], "on_the_method": {"known_error": "We have no test on magnets or on bands as narrow as its electrons' and holes', whose masses depend strongly on the functional, and whose real carriers often hop as small polarons."}}, "run_times": {"this_property": ["r²SCAN single point with band energies, 6 runs (22 atoms, 128 k-points, spin-polarised): from 39 s (bands at 32 k-points) to 14 min (bands at 320 k-points) on 16 vCPUs (Intel Xeon), summing to 20 min.", "BoltzTraP2, band interpolation and Boltzmann transport (22 atoms, 9 bands, 226 irreducible k-points): 8 s on 4 vCPUs (Intel Xeon).", "Together these used 5.5 vCPU-hours."]}}